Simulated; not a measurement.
{"formula": "CdAl2Se4", "space_group": "I-4", "property": "Raman spectrum", "method": {"name": "harmonic modes at Γ, from force constants by displacements in r²SCAN+rVV10, and Born charges and Raman tensors by perturbation theory in r²SCAN, with Placzek's formula for a powder's areas at 532 nm and 300 K, off resonance", "program": "The DFT code, with our own scripts for the modes, their symmetries and their areas", "known_error": "In our tests on 40 insulators, half of 110 measured Raman lines were met within 1.4%, and nine in ten within 7%; the line of largest area was the one that is measured strongest in 8 of 10 crystals (whose spectra we took from memory), and no efficiency was set against a measured one."}, "notes": ["Strongest means of largest area. Widths aren't calculated, and a narrow line may stand taller.", "Only a few kinds of bond are examined in naming a mode's motion, so it may also stretch others.", "Stability away from Γ wasn't calculated.", "The remaining notes are on the crystal's structure and ground state.", "The gap in r²SCAN+rVV10 is typically 20 to 30% too narrow, by our tests."], "caution": "Some of these results are doubtful; see the notes after them.", "values": {"lines_allowed_by_symmetry": 13, "strongest_line_cm-1": 136, "strongest_line_percent_of_area": 64, "strongest_line_efficiency_1e-9_per_cm_per_sr": 1400, "total_efficiency_1e-9_per_cm_per_sr": 2200, "lines": [{"frequency_cm-1": 67, "symmetry": "E", "area_percent_of_strongest": 31, "kinetic_energy_and_motion": "Se 58%, Cd 37%"}, {"frequency_cm-1": 80, "symmetry": "B", "area_percent_of_strongest": 6, "kinetic_energy_and_motion": "Cd 54%, Se 35%"}, {"frequency_cm-1": 123, "symmetry": "E", "area_percent_of_strongest": 10, "kinetic_energy_and_motion": "Se 76%, Al 18%"}, {"frequency_cm-1": 131, "symmetry": "B", "area_percent_of_strongest": 3, "kinetic_energy_and_motion": "Se 87%"}, {"frequency_cm-1": 136, "symmetry": "A", "area_percent_of_strongest": 100, "kinetic_energy_and_motion": "Se 100%"}, {"frequency_cm-1": 177, "symmetry": "E", "area_percent_of_strongest": 1, "kinetic_energy_and_motion": "Se 65%, Cd 33%"}, {"frequency_cm-1": 183, "symmetry": "A", "area_percent_of_strongest": "<1", "kinetic_energy_and_motion": "Se 100%"}, {"frequency_cm-1": 196, "symmetry": "B", "area_percent_of_strongest": 2, "kinetic_energy_and_motion": "Se 76%, Cd 22%"}, {"frequency_cm-1": 213, "symmetry": "A", "area_percent_of_strongest": 1, "kinetic_energy_and_motion": "Se 100%"}, {"frequency_cm-1": 313, "symmetry": "B", "area_percent_of_strongest": "<1", "kinetic_energy_and_motion": "Al 76%, Se 24%; stretches Al–Se"}, {"frequency_cm-1": 337, "symmetry": "E", "area_percent_of_strongest": "<1", "kinetic_energy_and_motion": "Al 78%, Se 22%; stretches Al–Se"}, {"frequency_cm-1": 372, "symmetry": "E", "area_percent_of_strongest": "<1", "kinetic_energy_and_motion": "Al 86%; stretches Al–Se"}, {"frequency_cm-1": 379, "symmetry": "B", "area_percent_of_strongest": "<1", "kinetic_energy_and_motion": "Al 87%; stretches Al–Se"}], "optical_modes_by_where_symmetry_allows_them": {"Raman": "3A", "Raman and infrared": "5B + 5E"}, "mean_electronic_permittivity": 5.61}, "structure": {"cell": {"a": 5.774, "c": 10.72}, "sites": [["Cd", "2a", 0, 0, 0], ["Al", "2b", 0, 0, 0.5], ["Al", "2c", 0, 0.5, 0.25], ["Se", "8g", 0.2343, 0.228, 0.3623]], "relaxed_in": "r²SCAN+rVV10", "starting_structure": "a measured one from the Crystallography Open Database"}, "ground_state": {"method": "r²SCAN+rVV10", "program": "dft", "energy_above_hull_meV_per_atom": 0, "magnetic_order": "none"}, "notes_on_the_results": {"notes": ["In the vibration at 136 cm⁻¹, with the largest move of an atom taken as 0.1 Å, the first-order changes of length include +0.03 to +0.04 Å for Al–Se (2.40 Å long) and +0.04 Å for Cd–Se (2.65 Å long).", "With a least direct gap of only 2.68 eV in r²SCAN+rVV10, the Raman strengths are rough, and in our test a gap of 1.2 eV gave ZnO the wrong strongest line. They grow fast as a gap narrows, so any error in the gap shows in them, and a laser of 2.33 eV that is near the real gap, or above it, gives other strengths, by resonance.", "Polar modes are given at their transverse frequencies, with only the Raman area that is scattered within about 15 cm⁻¹ of those. Their longitudinal and oblique waves scatter at other frequencies, up to 400 cm⁻¹, and are left out of the lines, the total and the shares.", "The remaining notes are on the crystal's structure and ground state.", "Learned potentials relaxed some other structures of this formula and put them higher, and DFT didn't calculate them, so one may still be lower."]}, "run_times": {"this_property": ["r²SCAN+rVV10 finite-difference Γ-point phonons with their ground state (7 atoms, 5×5×5 k-mesh): 41 s on 16 vCPUs (AMD EPYC).", "r²SCAN DFPT permittivity and Born charges with their ground state (7 atoms, 5×5×5 k-mesh, further k-points of its own for the field's response): 24 s on 16 vCPUs (AMD EPYC).", "r²SCAN DFPT Raman tensors and χ⁽²⁾ with their ground state (7 atoms, 4×4×4 k-mesh, 9×9×9 k-mesh for the density and further k-points of its own for the field's response): 2.0 min on 16 vCPUs (AMD EPYC).", "Together these used 49 vCPU-minutes."]}}